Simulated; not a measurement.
{"formula": "Ta3Nb3Sn2", "space_group": "Pmm2", "property": "Bader charges", "method": {"name": "r²SCAN, with Bader's analysis of the density", "program": "our DFT code", "known_error": "In our tests on over 100 crystals, our DFT code's and VASP's mean charges of an element differed by 0.01 e in the median, and by about 0.3 e at most, in perchlorates, where our DFT code's match a calculation with all the electrons."}, "notes": ["A Bader charge is not an oxidation state: in a salt it's usually smaller, and in an alloy it also counts how the atoms share the space.", "Our own script averages the atoms' charges, and gives any maximum of the density on a bond between two like atoms of a non-metal or metalloid to those atoms.", "Electrons between the atoms, as in an electride, count as an atom's unless the density has a maximum there.", "The values leave out spin–orbit coupling."], "structure": {"cell": {"a": 5.235, "b": 5.358, "c": 5.303}, "sites": [["Ta", "1a", 0, 0, 0], ["Ta", "2h", 0.5, 0.247, 0.2416], ["Nb", "1a", 0, 0, 0.4876], ["Nb", "2f", 0.2537, 0.5, 0.7445], ["Sn", "1b", 0, 0.5, 0.2447], ["Sn", "1c", 0.5, 0, 0.7416]], "relaxed_in": "r²SCAN", "starting_structure": "a calculated one from the Open Quantum Materials Database"}, "values": {"mean_charges_e": {"Ta": 0.25, "Nb": 0.37, "Sn": -0.92}, "mean_basin_volumes_Å3": {"Ta": 18.1, "Nb": 17.0, "Sn": 21.7}}, "ground_state": {"method": "r²SCAN", "program": "our DFT code", "energy_above_hull_meV_per_atom": 2, "magnetic_order": "none"}, "run_times": {"this_property": ["Our DFT code, r²SCAN single point with Bader charges (8 atoms, 588 k-points): 54 s on 4 vCPUs (AMD EPYC)."]}}